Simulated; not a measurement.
{"series": "Ba on In's site in different crystals", "what_changes": "the host, in order of its band gap", "about": "These values are gathered from the members' own records, and the series may have further members that aren't given here. A pair of members is compared in the methods that have both. The methods disagree on it if two put it in opposite orders, each by more than any stated margin, and it's otherwise too close to tell if one is within that margin. Signs are counted likewise. A percentage is null where the mean size is within the margin. Agreement between methods doesn't show that they're right.", "quantities": [{"quantity": "the donor level, at which it stops being positive, in eV below the conduction-band bottom", "methods_and_checks": ["Each member is one guest atom in a supercell at one k-point, corrected for the cell's size, and usually by a larger cell in r²SCAN, which in narrow gaps has four. With VASP its structures were searched for in PBEsol and relaxed in r²SCAN, with rVV10 where that is named. The hybrids HSE06 and DD-RSH-CAM, in our DFT code, start mainly from those and from each other's, and r²SCAN's levels are set against HSE06's band edges, so the three aren't independent. Spin–orbit coupling is left out. Where an element has several sites, members may be on different ones. A value that isn't settled is left out, and the members' own records have further doubts. On 104 measured levels r²SCAN was 14% of the gap off on average, which passed our mark. It missed on 3d metals on a site and in Ge. On 105 measured levels HSE06 was 13% of the gap off on average, which passed our mark. It missed on 3d metals on a site, on interstitials and in Ge. On 98 measured levels DD-RSH-CAM was 16% of the gap off on average, which passed our mark. It missed on 3d metals on a site, on interstitials, in Ge, on single acceptors, on interstitial hydrogen and on 3d metals. The tests of the method as it's run here weren't blind: the calculation, and our rules for which values count, were refined after results on those cases had been seen, though nothing was fitted to them. In earlier blind tests against measurement, all three passed our mark on hydrogen and missed it on single donors, and r²SCAN passed it on 3d metals and missed it on single acceptors. A level in the gap is never negative, so the tally of signs says nothing here."], "members": [{"member": "InN (P6_3mc)", "note": "None is counted, though there may be one, in r²SCAN.", "HSE06": 0.49, "DD-RSH-CAM": 0.2}, {"member": "InSb (F-43m)", "note": "A hydrogen-like model gives it in each method.", "r²SCAN+rVV10": 0.0, "HSE06": 0.0, "DD-RSH-CAM": 0.0}, {"member": "InAs (F-43m)", "r²SCAN+rVV10": 0.22, "HSE06": 0.21, "DD-RSH-CAM": 0.23}, {"member": "InP (F-43m)", "r²SCAN+rVV10": 0.97, "HSE06": 0.94, "DD-RSH-CAM": 0.87}, {"member": "In2O3 (Ia-3)", "note": "It is (+3/0) in HSE06. None is counted, though there may be one, in r²SCAN.", "HSE06": 2.05, "DD-RSH-CAM": 2.05}, {"member": "ZnInGaO4 (R3m)", "note": "It is (+1/−1) in HSE06 and DD-RSH-CAM. It rests on a trapped carrier's orbital in r²SCAN.", "r²SCAN": 2.44, "HSE06": 2.24, "DD-RSH-CAM": 2.54}, {"member": "InAl3As4 (P-43m)", "note": "It isn't settled in r²SCAN.", "HSE06": 1.74, "DD-RSH-CAM": 1.76}, {"member": "InAlP2 (P-4m2)", "r²SCAN": 1.8, "HSE06": 1.69, "DD-RSH-CAM": 1.72}, {"member": "InAl3P4 (P-43m)", "r²SCAN": 1.74, "HSE06": 1.62, "DD-RSH-CAM": 1.67}, {"member": "InAl7N8 (Cm)", "note": "It isn't settled in r²SCAN. It was also given starting structures that our other runs suggested, which other members may have lacked.", "HSE06": 3.49, "DD-RSH-CAM": 3.54}], "agreement": {"margin": 0.05, "all methods": {"on_each_member's_sign": {"agree": 9, "disagree": 0, "too_close_to_tell": 1}, "on_each_pair's_order": {"agree": 42, "disagree": 0, "too_close_to_tell": 3}}, "DD-RSH-CAM against HSE06": {"on_each_member's_sign": {"agree": 9, "disagree": 0, "too_close_to_tell": 1}, "on_each_pair's_order": {"agree": 42, "disagree": 0, "too_close_to_tell": 3}, "mean_difference": 0.011, "mean_absolute_difference_as_percent_of_the_mean_size": 5.7, "mean_absolute_difference_in_changes_between_members_as_percent_of_their_mean_size": 11.6}, "r²SCAN+rVV10 against HSE06": {"on_each_member's_sign": {"agree": 2, "disagree": 0, "too_close_to_tell": 1}, "on_each_pair's_order": {"agree": 3, "disagree": 0}, "mean_difference": 0.0133, "mean_absolute_difference_as_percent_of_the_mean_size": 3.5, "mean_absolute_difference_in_changes_between_members_as_percent_of_their_mean_size": 3.2}, "r²SCAN against HSE06": {"on_each_member's_sign": {"agree": 3, "disagree": 0}, "on_each_pair's_order": {"agree": 3, "disagree": 0}, "mean_difference": 0.143, "mean_absolute_difference_as_percent_of_the_mean_size": 7.7, "mean_absolute_difference_in_changes_between_members_as_percent_of_their_mean_size": 14.5}}}, {"quantity": "the acceptor level, at which it turns negative, in eV above the valence-band top", "methods_and_checks": ["Each member is one guest atom in a supercell at one k-point, corrected for the cell's size, and usually by a larger cell in r²SCAN, which in narrow gaps has four. With VASP its structures were searched for in PBEsol and relaxed in r²SCAN, with rVV10 where that is named. The hybrids HSE06 and DD-RSH-CAM, in our DFT code, start mainly from those and from each other's, and r²SCAN's levels are set against HSE06's band edges, so the three aren't independent. Spin–orbit coupling is left out. Where an element has several sites, members may be on different ones. A value that isn't settled is left out, and the members' own records have further doubts. On 104 measured levels r²SCAN was 14% of the gap off on average, which passed our mark. It missed on 3d metals on a site and in Ge. On 105 measured levels HSE06 was 13% of the gap off on average, which passed our mark. It missed on 3d metals on a site, on interstitials and in Ge. On 98 measured levels DD-RSH-CAM was 16% of the gap off on average, which passed our mark. It missed on 3d metals on a site, on interstitials, in Ge, on single acceptors, on interstitial hydrogen and on 3d metals. The tests of the method as it's run here weren't blind: the calculation, and our rules for which values count, were refined after results on those cases had been seen, though nothing was fitted to them. In earlier blind tests against measurement, all three passed our mark on hydrogen and missed it on single donors, and r²SCAN passed it on 3d metals and missed it on single acceptors. A level in the gap is never negative, so the tally of signs says nothing here."], "members": [{"member": "InN (P6_3mc)", "note": "None is counted, though there may be one, in r²SCAN and DD-RSH-CAM.", "HSE06": 0.59}, {"member": "InSb (F-43m)", "note": "None was found in each method."}, {"member": "InAs (F-43m)", "note": "None was found in r²SCAN+rVV10. None is counted, though there may be one, in HSE06 and DD-RSH-CAM."}, {"member": "InP (F-43m)", "r²SCAN+rVV10": 0.72, "HSE06": 0.59, "DD-RSH-CAM": 0.7}, {"member": "In2O3 (Ia-3)", "note": "It rests on a trapped carrier's orbital in r²SCAN.", "r²SCAN": 1.03, "HSE06": 0.75, "DD-RSH-CAM": 1.75}, {"member": "ZnInGaO4 (R3m)", "note": "It is (+1/−1) in HSE06 and DD-RSH-CAM. It rests on a trapped carrier's orbital in r²SCAN.", "r²SCAN": 0.74, "HSE06": 0.82, "DD-RSH-CAM": 1.94}, {"member": "InAl3As4 (P-43m)", "note": "It rests on a trapped carrier's orbital in r²SCAN.", "r²SCAN": 0.99, "HSE06": 0.86, "DD-RSH-CAM": 0.97}, {"member": "InAlP2 (P-4m2)", "r²SCAN": 0.81, "HSE06": 0.65, "DD-RSH-CAM": 0.79}, {"member": "InAl3P4 (P-43m)", "r²SCAN": 1.13, "HSE06": 0.99, "DD-RSH-CAM": 1.12}, {"member": "InAl7N8 (Cm)", "note": "It rests on a trapped carrier's orbital in r²SCAN. It was also given starting structures that our other runs suggested, which other members may have lacked.", "r²SCAN": 2.02, "HSE06": 1.75, "DD-RSH-CAM": 2.38}], "agreement": {"margin": 0.05, "all methods": {"on_each_member's_sign": {"agree": 7, "disagree": 0}, "on_each_pair's_order": {"agree": 15, "disagree": 6}}, "DD-RSH-CAM against HSE06": {"on_each_member's_sign": {"agree": 7, "disagree": 0}, "on_each_pair's_order": {"agree": 17, "disagree": 3, "too_close_to_tell": 1}, "mean_difference": 0.463, "mean_absolute_difference_as_percent_of_the_mean_size": 50.5, "mean_absolute_difference_in_changes_between_members_as_percent_of_their_mean_size": 124.4}, "r²SCAN against HSE06": {"on_each_member's_sign": {"agree": 6, "disagree": 0}, "on_each_pair's_order": {"agree": 11, "disagree": 2, "too_close_to_tell": 2}, "mean_difference": 0.15, "mean_absolute_difference_as_percent_of_the_mean_size": 18.2, "mean_absolute_difference_in_changes_between_members_as_percent_of_their_mean_size": 35.8}}}, {"quantity": "formation energy from the elements at 0 K, with the Fermi level in mid-gap, in eV", "methods_and_checks": ["The guest comes from its element at 0 K, and any atom that it replaces returns to its own, so no compound limits their chemical potentials. The Fermi level is in the middle of HSE06's gap, and each method has its own lowest charge there. The elements have r²SCAN's structures and magnetic orders in each method, but for weak moments and moves worth under 0.05 eV, and any change that r²SCAN found in a larger supercell is added in each. Unless it's noted otherwise, the r²SCAN and rev-vdW-DF2 values are VASP's, shifted by our DFT code's difference from it on single points in r²SCAN. The HSE06 value comes from the same code and supercells as its levels, with no dispersion forces. The rev-vdW-DF2 value comes from single points in VASP on r²SCAN's structures and spins, at each charge within 0.5 eV of the lowest in r²SCAN. HSE06's and rev-vdW-DF2's formation energies haven't been checked against measurements."], "members": [{"member": "InN (P6_3mc)", "r²SCAN": 1.41, "HSE06": 1.49, "rev-vdW-DF2": 1.11}, {"member": "InSb (F-43m)", "r²SCAN+rVV10": 0.13, "HSE06": 0.59, "rev-vdW-DF2": -0.17}, {"member": "InAs (F-43m)", "note": "The charge in mid-gap is 0 in r²SCAN+rVV10, +1 in HSE06, +1 in rev-vdW-DF2.", "r²SCAN+rVV10": 0.46, "HSE06": 0.82, "rev-vdW-DF2": 0.05}, {"member": "InP (F-43m)", "note": "The charge in mid-gap is 0 in r²SCAN+rVV10, −1 in HSE06, −1 in rev-vdW-DF2.", "r²SCAN+rVV10": 0.91, "HSE06": 1.14, "rev-vdW-DF2": 0.65}, {"member": "In2O3 (Ia-3)", "r²SCAN": 1.24, "HSE06": 1.04, "rev-vdW-DF2": 0.96}, {"member": "ZnInGaO4 (R3m)", "r²SCAN": 0.83, "HSE06": 0.77, "rev-vdW-DF2": 0.56}, {"member": "InAl3As4 (P-43m)", "r²SCAN": 1.28, "HSE06": 1.31, "rev-vdW-DF2": 1.12}, {"member": "InAlP2 (P-4m2)", "r²SCAN": 1.11, "HSE06": 1.09, "rev-vdW-DF2": 0.85}, {"member": "InAl3P4 (P-43m)", "r²SCAN": 1.77, "HSE06": 1.74, "rev-vdW-DF2": 1.52}, {"member": "InAl7N8 (Cm)", "note": "It was also given starting structures that our other runs suggested, which other members may have lacked.", "r²SCAN": 3.99, "HSE06": 3.83, "rev-vdW-DF2": 3.49}], "agreement": {"margin": 0.1, "all methods": {"on_each_member's_sign": {"agree": 8, "disagree": 1, "too_close_to_tell": 1}, "on_each_pair's_order": {"agree": 38, "disagree": 0, "too_close_to_tell": 7}}, "rev-vdW-DF2 against HSE06": {"on_each_member's_sign": {"agree": 8, "disagree": 1, "too_close_to_tell": 1}, "on_each_pair's_order": {"agree": 39, "disagree": 0, "too_close_to_tell": 6}, "mean_difference": -0.368, "mean_absolute_difference_as_percent_of_the_mean_size": 26.6, "mean_absolute_difference_in_changes_between_members_as_percent_of_their_mean_size": 30.3}, "r²SCAN against HSE06": {"on_each_member's_sign": {"agree": 7, "disagree": 0}, "on_each_pair's_order": {"agree": 19, "disagree": 0, "too_close_to_tell": 2}, "mean_difference": 0.0514, "mean_absolute_difference_as_percent_of_the_mean_size": 5.1, "mean_absolute_difference_in_changes_between_members_as_percent_of_their_mean_size": 11.5}, "r²SCAN+rVV10 against HSE06": {"on_each_member's_sign": {"agree": 3, "disagree": 0}, "on_each_pair's_order": {"agree": 3, "disagree": 0}, "mean_difference": -0.35, "mean_absolute_difference_as_percent_of_the_mean_size": 41.2, "mean_absolute_difference_in_changes_between_members_as_percent_of_their_mean_size": 41.8}}}]}